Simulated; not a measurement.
{"formula": "Ti3AuO", "space_group": "Pm-3m", "property": "optical response and colour of a metal", "method": {"name": "r²SCAN", "program": "dft", "known_error": "In our tests on 21 metals, its reflectance near 633 nm missed the measured one by 4 percentage points in the median, but by 19 to 28 in copper, TiN and AuAl₂, and in an earlier test by 38 in VN."}, "notes": ["The spectrum is that of independent particles, without local fields or spin–orbit coupling. The free electrons' damping isn't calculated, but taken as 0.1 eV. The transitions between bands are smeared by 0.1 eV, and their lifetimes, which would smooth peaks and dips, are left out.", "A reflectance is a flat surface's at normal incidence, and the colour is that of its mirror reflection in daylight. They and ε are means over polarisations. The film is free-standing and has that mean ε, and the sunlight is AM1.5G. The sphere is far smaller than the wavelength, and a value for a range is a mean over photon energy. The dip is the lowest clear local minimum from 390 to 750 nm, and its place is only rough.", "r²SCAN puts the filled d bands of Au too high, so any transitions from them begin too low, in a true metal by some tenths of an eV. These are the figures of the magnetic order that is given, and can change much with that order. The plasma energy and colour can be far off if the moments are false.", "The lowest plasmon is taken as the first energy at which ε₁ rises through zero with an ε₂ under 2, or under 5 if that zero is sharp. The strongest peak of energy loss can lie far higher. Over 8 eV ε₁ often grazes zero, so the plasmon can be many eV wide, and another zero could have counted. Its energy hasn't been tested against measurement.", "The remaining notes are on the crystal's structure and ground state.", "r²SCAN can give a metal moments that are too large, or that the real one lacks, and can choose the wrong order."], "structure": {"cell": {"a": 4.115}, "sites": [["Ti", "3c", 0, 0.5, 0.5], ["Au", "1a", 0, 0, 0], ["O", "1b", 0.5, 0.5, 0.5]], "relaxed_in": "r²SCAN", "starting_structure": "a calculated one, made by putting other elements into a structure from the Materials Project or the Crystallography Open Database and relaxing it with the learned potential PET-OMat"}, "values": {"unscreened_plasma_energy_of_free_electrons_eV": 3.71, "lowest_plasmon_eV": 13.56, "interband_onset_eV": null, "reflectance_percent": {"450 nm": 50, "550 nm": 58, "633 nm": 53, "650 nm": 54}, "permittivity_at_633_nm": {"ε1": 1.4, "ε2": 21}, "dip_in_reflectance": {"wavelength_nm": 410, "reflectance_percent": 34}, "interband_ε2": {"0.5 eV": 42, "0.75 eV": 42, "1 eV": 34, "1.25 eV": 32, "1.5 eV": 24, "2 eV": 21, "3 eV": 8.0, "5 eV": 9.4}, "colour_CIELAB": {"L*": 80, "a*": -9, "b*": 6, "C*": 11}, "sunlight_absorbed_by_an_opaque_piece_percent": 43, "daylight_through_a_10_nm_film_percent": 20, "absorption_of_a_small_sphere_in_water_um2_per_um3": {"400 to 700 nm": 18, "700 to 1350 nm": 5.2}, "mean_interband_ε2_from_800_to_2500_nm": 35}, "ground_state": {"method": "r²SCAN", "program": "dft", "energy_above_hull_meV_per_atom": 0, "magnetic_order": "ferromagnetic"}, "notes_on_the_results": {"notes": ["The mean ε₁ first rises through zero at 0.72 eV, but with an ε₂ of 46 that is too damped to count as a plasmon. The lowest zero that is sharp, or has little loss, is the plasmon at 13.56 eV.", "Up to 8 eV, the mean ε₂ of the transitions between bands has local peaks of 44 at 0.6 eV, 15 at 3.3 eV, 10 at 5.2 eV and 5.5 at 7.4 eV. It is already over 1 at 0.3 eV, the lowest energy that is looked at, so no onset is given. A clear window, in which it stays under 1 just above the plasmon, is looked for only where the plasmon lies under 5 eV.", "Between 0.5 and 5 eV, a small sphere of it in water absorbs with its most prominent peak at 2.88 eV, where its cross-section for each volume is 35 μm² per μm³ and ε is −1.4 + 8.2i. By 5 eV that cross-section has risen further, to 43. The sphere's plasmon needs ε₁ near −3.5 and a small ε₂."]}, "run_times": {"this_property": ["r²SCAN single point with independent-particle optics (5 atoms, 12×12×12 k-mesh, 71 bands, k·p interpolation between the k-points, spin-polarised): 58 s on 4 vCPUs (AMD EPYC)."]}}